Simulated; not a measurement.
{"formula": "Rb2K2OI2", "space_group": "I4/mmm", "property": "point defect", "of": {"defect": "O vacancy"}, "method": {"name": "r²SCAN+rVV10 supercell at one k-point, searched from several starting structures in PBEsol, corrected for its size, and set against HSE06's band edges", "program": "VASP 6.6.1, with our DFT code for the band edges and the permittivity, and pydefect 0.10.1 for the correction", "known_error": "Seven anion vacancies' levels were 0.6 eV from measured ones on average; formation energies were 0.5 eV off for Schottky and Frenkel pairs, nearly all in halides, and a like calculation of neutral oxygen vacancies was 0.8 eV off."}, "notes": ["Charges from +2 to 0 were calculated, in a supercell of 56 atoms whose images lie 10.6 Å apart. There, at one mean-value k-point, away from Γ, VASP relaxed six defect structures with PBEsol, and then, with r²SCAN+rVV10, the best at each charge that the defect held. A relaxation stops, often at its first step in the second functional, once it is predicted to gain under 4 meV more in the first or 8 meV in the second, and that gain is counted. One that runs out of steps may have up to 50 meV left. The size correction (after Kumagai and Oba) uses a static permittivity of 5.6 to 6.0 by axis.", "The remaining notes are on the crystal's structure and ground state.", "The gap in r²SCAN+rVV10 is typically 20 to 30% too narrow, by our tests."], "caution": "Some of these results are doubtful; see the notes after them.", "values": {"host_band_gap_eV": 2.44, "stable_charges": [2, 1, 0], "further_charges_may_be_stable": true, "transition_levels": [{"charges": "+2/+1", "above_valence_band_eV": 0.45, "below_conduction_band_eV": 1.99}, {"charges": "+1/0", "above_valence_band_eV": 2.15, "below_conduction_band_eV": 0.29}], "formation_energy_with_fermi_level_at_valence_band_top_eV": {"+2": -1.6, "+1": -1.15, "0": 1.0}, "formation_energy_with_fermi_level_in_mid_gap_eV": 0.07, "growth_for_these_energies": {"favours_the_defect": "most", "chemical_potentials_from_elements_at_0_K_eV": {"O": -3.86}, "in_equilibrium_with": ["elemental K", "solid RbI from the Materials Project"]}, "opposite_growth": {"chemical_potentials_from_elements_at_0_K_eV": {"O": -1.47}, "in_equilibrium_with": ["solid RbI from the Materials Project", "solid K₅IO₆ (structure by analogy)", "solid Rb₂K₃IO₆ from OQMD"], "adds_to_formation_energy_eV": 2.38}, "unpaired_electrons": {"+2": 0, "+1": 1, "0": 0}, "capture_of_a_carrier": {"charge_before": 2, "captures": "electron", "zero_phonon_line_eV": 1.99, "relaxation_energy_eV": 0.5, "mean_phonon_energy_meV": 16, "huang_rhys_factor": 31.8, "classical_barrier_to_nonradiative_capture_eV": 1.12, "emission_peak_if_radiative_eV": 1.49, "emission_width_at_300_K_eV": 0.38}}, "structure": {"cell": {"a": 5.289, "c": 17.948}, "sites": [["Rb", "4e", 0, 0, 0.1495], ["K", "4c", 0, 0.5, 0], ["O", "2a", 0, 0, 0], ["I", "4e", 0, 0, 0.3583]], "relaxed_in": "r²SCAN+rVV10", "starting_structure": "a calculated one, made by putting other elements into a structure from the Materials Project or the Crystallography Open Database and relaxing it with the learned potential PET-OMat"}, "ground_state": {"method": "r²SCAN+rVV10", "program": "our DFT code", "energy_above_hull_meV_per_atom": 0, "magnetic_order": "none"}, "notes_on_the_results": {"notes": ["Aligned by the mean electrostatic potential, HSE06's valence-band top lies 0.67 eV below r²SCAN+rVV10's, and its conduction-band bottom 0.19 eV above r²SCAN+rVV10's, whose gap is 1.58 eV with the supercell's settings. These values leave out spin–orbit coupling, which hardly changes the ground state's gap. Unless it is said below, a deep level stays put while those edges move, so its depth changes by that edge's shift.", "At a charge of +2, its 4 nearest K (at first 2.64 Å away) move about 0.2 Å outwards, and its 2 nearest Rb (at first 2.68 Å away) move about 0.5 Å outwards. At a charge of +1, with one unpaired electron and 86% of the atoms' spin on four K and two Rb, its 4 nearest K (at first 2.64 Å away) move about 0.15 Å outwards, and its 2 nearest Rb (at first 2.68 Å away) move about 0.35 Å outwards. At a charge of 0, its 4 nearest K (at first 2.64 Å away) move about 0.1 Å outwards, and its 2 nearest Rb (at first 2.68 Å away) move about 0.35 Å outwards.", "At a charge of +2 the defect can capture an electron from the conduction-band bottom, which frees 1.99 eV. The atoms then move, by 4.6 amu^½ Å in mass-weighted distance, and give 0.50 eV to phonons, so the emission peaks at 1.49 eV. Of that relaxation, 0.28 eV is the correction for the cell's size, mostly for the ions' polarisation beyond it. The motion and its forces are only those within the cell. By the forces that set off that motion, the phonons' mean energy is 16 meV, and so the Huang–Rhys factor is 32. That makes the band 0.21 eV wide at half its height in the cold, and 0.38 eV at 300 K. The two states' parabolas cross 1.1 eV up, which is the classical barrier to capture without light. Any error in HSE06's gap passes into these energies. Stiff modes rule the phonons' mean energy, so the Huang–Rhys factor is a lower bound. In our tests in GaN, this method's emission peaks were 0.15 to 0.9 eV too low.", "No run was made at a negative charge, since the search stops where PBEsol shows no level of the defect's own for more electrons, so such a state isn't ruled out.", "I₂ and O₂ are taken as no richer than at 1000 K and 1 bar, and all else is at 0 K. With the Fermi level less than 1.15 eV above the valence-band top its energy is below zero, so it would form until it had pushed the Fermi level back.", "The level (+2/+1) lies inside r²SCAN's own valence band, and would leave the gap if it moved with that edge to HSE06's. By this method, the last hole at a charge of +2 is bound hardly more deeply, if at all, than one that traps itself in the perfect crystal, which gains 0.33 eV with its self-interaction avoided. So it may belong or pass to the host, and that charge may not be stable. HSE06 often makes so wide a gap too narrow, by a few tenths of an eV or, in the widest, by over 2 eV, so levels may lie further from one edge or both than is given, and one just inside the true gap may be missed. The edges' error also passes into the formation energies of charged states, and of those with a shallow or localised carrier."]}, "run_times": {"this_property": ["Our DFT code, r²SCAN single point, 2 runs (7 atoms): 6 s (147 k-points) and 7 s (36 k-points) on 4 vCPUs.", "Our DFT code, r²SCAN single point with band energies, 3 runs (7 atoms): from 5 s (36 k-points, bands at 4 k-points) to 11 s (72 k-points, bands at 4 k-points) on 4 vCPUs, summing to 27 s.", "Our DFT code, HSE06 single point (7 atoms, 75 k-points): 34 s on 16 vCPUs (Intel Xeon).", "Our DFT code, r²SCAN DFPT Γ-point phonons, permittivity and Born charges with their ground state (7 atoms, 75 k-points, further k-points of its own for the field's response): 29 s on 16 vCPUs (Intel Xeon).", "pydefect, finite-size charge corrections, 8 runs: 2 to 3 s each on 4 vCPUs, summing to 18 s.", "Its runs, timed or not, include those on the perfect crystal, and any on an element, but not those behind its hull of competing phases."]}}